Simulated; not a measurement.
{"formula": "Fe2ZnC", "space_group": "R-3m", "property": "magnetic ground state among collinear orders", "method": {"name": "r²SCAN", "program": "dft", "known_error": "On metals of V to Ni other than oxides and halides in our tests, it told rightly whether a magnet has a net moment or is an antiferromagnet in 82 of 96, made strong magnets' net moments 14% too large on average, and gave moments to 13 of 22 that have no magnetic order. Its competing phases and elements may have used any of our builds. Put on one zero, their energies agreed within 0.13 meV per atom in nine of ten, but about one magnetic run in fifty ended in another state."}, "notes": ["The moments are spins alone, and a site's is that within a sphere whose radius is about 0.4 of its atom's shortest bond.", "r²SCAN puts the magnetic metals Cr, Fe and Co too low in energy beside many of their compounds, so one that has been made can seem unstable, most of all where that element is among its competing phases.", "Plain r²SCAN's moments in the antiferromagnetic metals that we tested were about right where the measured ones are large, but 1 to 2 μB too high where those are about 2 μB or less. Plain r²SCAN also gives moments, small or large, to many metals that have no magnetic order."], "caution": "Some of these results are doubtful; see the notes after them.", "values": {"magnetic_order": "antiferromagnetic", "kind_of_order_is_decided_in_this_method": true, "net_moment_μB_per_formula_unit": 0.0, "site_moments_μB": {"Fe": [1.67, -1.67], "C": [0.13, -0.13]}, "list_of_orders": [{"order": "the ground state's order (spins opposed in none of the Fe–Fe pairs at 2.63 Å, none at 3.83 Å and all at 4.50 Å)", "energy_meV_per_magnetic_atom": -27}, {"order": "spins opposed in all of the Fe–Fe pairs at 2.63 Å, all at 3.83 Å and all at 4.50 Å", "energy_meV_per_magnetic_atom": -4.1}, {"order": "parallel spins", "energy_meV_per_magnetic_atom": 0}, {"order": "spins opposed in 2/3 of the Fe–Fe pairs at 2.63 Å, none at 3.83 Å and 2/3 at 4.50 Å", "energy_meV_per_magnetic_atom": 18.7}]}, "structure": {"cell": {"a": 2.791, "c": 18.763}, "sites": [["Fe", "6c", 0, 0, 0.2217], ["Zn", "3a", 0, 0, 0], ["C", "3b", 0, 0, 0.5]], "relaxed_in": "r²SCAN", "starting_structure": "a calculated one from the Alexandria database"}, "ground_state": {"method": "r²SCAN", "program": "dft", "energy_above_hull_meV_per_atom": 184}, "notes_on_the_results": {"notes": ["By their coarse meshes of k-points, the list's energies can be several meV off.", "Spins are parallel out to 3.83 Å, and opposed in all of the Fe–Fe pairs at 4.49 Å and in none at 4.74 Å. The spins form (001) layers 2.1 to 4.2 Å apart, two up and two down.", "This is the lowest state found from 15 collinear starts. The list's distances and energies, per Fe, are from rougher runs with fewer k-points, on the structure relaxed from parallel spins. With the two compared states relaxed and with the full k-points, this state lies 28 meV per Fe below parallel spins. The list leaves out further states, from +37 up."]}}